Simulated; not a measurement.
{"formula": "Rb2CdFeCl6", "space_group": "C2/m", "property": "magnetic ground state among collinear orders", "method": {"name": "r²SCAN+U+rVV10 (U = 2.5 eV on Fe)", "program": "dft", "known_error": "On oxides and halides with a U in our tests, it told rightly whether a magnet has a net moment or is an antiferromagnet in 158 of 184, missed measured ordered moments by 0.3 μB on average, and gave an order to 10 of 11 that really have none. Its competing phases and elements may have used any of our builds. Put on one zero, their energies agreed within 0.13 meV per atom in nine of ten, but about one magnetic run in fifty ended in another state."}, "notes": ["The moments are spins alone, and a site's is that within a sphere whose radius is about 0.4 of its atom's shortest bond.", "A label such as Fe1 counts that element's sites, in the structure's order.", "In our tests on five chlorides and bromides, the gap in r²SCAN with a U was up to 1.5 eV too narrow.", "With a U, an order of the d orbitals can distort a crystal far more than it really does."], "caution": "Some of these results are doubtful; see the notes after them.", "structure": {"cell": {"a": 12.294, "b": 7.068, "c": 12.707, "beta": 108.17}, "sites": [["Rb", "4i", 0.1276, 0, 0.3935], ["Rb", "4i", 0.3016, 0, 0.8615], ["Cd", "4i", 0.4003, 0, 0.2337], ["Fe", "2a", 0, 0, 0], ["Fe", "2d", 0, 0.5, 0.5], ["Cl", "4i", 0.1791, 0, 0.1567], ["Cl", "4i", 0.3871, 0, 0.6366], ["Cl", "8j", 0.0797, 0.2448, 0.9044], ["Cl", "8j", 0.1228, 0.253, 0.6167]], "relaxed_in": "r²SCAN+U+rVV10 (U = 2.5 eV on Fe)", "starting_structure": "a calculated one from the Open Quantum Materials Database"}, "values": {"magnetic_order": "antiferromagnetic", "kind_of_order_is_decided_in_this_method": true, "net_moment_μB_per_formula_unit": 0.0, "site_moments_μB": {"Fe1": [3.61, -3.61], "Fe2": [3.61, -3.61], "Cl4": [0.03, -0.03]}, "list_of_orders": [{"order": "the ground state's order (spins opposed in all of the Fe1–Fe1 pairs at 7.07 Å, half at 7.09 Å and all of the Fe1–Fe2 pairs at 7.33 Å)", "energy_meV_per_magnetic_atom": -2.4}, {"order": "spins opposed in all of the Fe1–Fe1 pairs at 7.07 Å, half at 7.09 Å and half of the Fe1–Fe2 pairs at 7.33 Å", "energy_meV_per_magnetic_atom": -2.2}, {"order": "spins opposed in all of the Fe1–Fe1 pairs at 7.07 Å, half at 7.09 Å and none of the Fe1–Fe2 pairs at 7.33 Å", "energy_meV_per_magnetic_atom": -2.2}, {"order": "parallel spins", "energy_meV_per_magnetic_atom": 0}]}, "ground_state": {"method": "r²SCAN+U+rVV10", "program": "dft", "energy_above_hull_meV_per_atom": 14}, "notes_on_the_results": {"notes": ["By their coarse meshes of k-points, the list's energies can be several meV off.", "The crystal's relaxation began in space group R-3m with 20 atoms in the primitive cell, and didn't keep that symmetry.", "Spins are opposed in all of the Fe1–Fe1 pairs at 7.07 Å and in all of the Fe2–Fe2 pairs at 7.07 Å. The spins form alternating (111) layers, 5.1 Å apart. With its spins parallel, the net moment is 4.00 μB per formula unit, which counts the spin outside the spheres too.", "This is the lowest state found from ten collinear starts. The list's distances and energies, per Fe, are from rougher runs with fewer k-points, on the structure relaxed from parallel spins. With the full k-points, and relaxed only where that promised a gain, this state lies 2.4 meV per Fe below parallel spins. Relaxing this order promised next to no gain, so its structure is the one to which the parallel start relaxed. The list leaves out further states, from −1.7 up.", "The electrons with a U may settle in several states, and this is the lowest that a search found in this cell. The orbitals with a U have less symmetry than the starting structure, and the atoms were free to follow. A run that starts from free atoms' orbitals, with high parallel spins, ends instead in another insulating state. That lies 2 meV per atom above the lowest state that a search of the orbitals finds, with both on a starting guess that a learned potential had relaxed and DFT hadn't."]}}